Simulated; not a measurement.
{"formula": "Nb4ZnC2Sb", "space_group": "P-6m2", "property": "relaxed structure and formation energy", "method": {"name": "r²SCAN", "program": "dft", "known_error": "On alloys and other crystals with few anions or none in our tests, it missed measured formation enthalpies by 0.05 eV per atom and volumes by 1.5% on average. Its competing phases and elements may have used any of our builds. Put on one zero, their energies agreed within 0.13 meV per atom in nine of ten, but about one magnetic run in fifty ended in another state."}, "notes": ["A learned potential took the relaxation's first steps, and DFT finished it. No distortion of lower symmetry was looked for, except any that an order of spins or orbitals brings, so the crystal may be unstable against one.", "The values with spin–orbit coupling rest on a further run, with no atom moved. All the others leave it out.", "The hull is built from a list of measured and predicted phases of these elements, in the same method. Most of those were relaxed by a learned potential and then loosely by DFT, which in a few left the potential's cell as it was.", "In our tests the cohesive energies of 22 transition metals missed by 0.4 eV per atom on average, and a compound carries its elements' errors in proportion.", "The states at the Fermi level are averaged over about 0.1 eV.", "A label such as Nb1 counts that element's sites, in the structure's order.", "Our list of phases has no other structure of this formula, so none was compared."], "values": {"formation_energy_eV_per_atom": -0.424, "energy_above_hull_meV_per_atom": 107, "cohesive_energy_eV_per_atom": 6.05, "band_gap_eV": 0.0, "states_at_fermi_level_per_eV_per_atom": 0.42, "unenhanced_sommerfeld_coefficient_mJ_per_K2_per_mol_of_atoms": 0.98, "density_g_per_cm3": 7.96, "volume_Å3_per_atom": 15.2, "magnetic_order": "none", "formation_energy_with_spin_orbit_eV_per_atom": -0.424, "band_gap_with_spin_orbit_eV": 0.0, "states_at_fermi_level_with_spin_orbit_per_eV_per_atom": 0.41, "dimensions_of_bonding": 3, "is_polar": false, "nearest_neighbours_Å": {"Nb–C": 2.19, "Nb–Zn": 2.85, "Nb–Sb": 2.87}, "neighbours": {"Nb1": "3 C at 2.22 Å, 3 Sb at 2.87 Å and 9 Nb (3 at 2.98 and 6 at 3.26 Å)", "Nb2": "3 C at 2.19 Å, 3 Zn at 2.85 Å and 9 Nb (3 at 2.98 and 6 at 3.26 Å)", "Zn": "6 Nb at 2.85 Å and 6 Zn at 3.26 Å [anticuboctahedron]", "C": "6 Nb (3 at 2.19 and 3 at 2.22 Å) [CNb₆ octahedron, angles 85 to 96°]", "Sb": "6 Nb at 2.87 Å and 6 Sb at 3.26 Å [anticuboctahedron]"}, "lowest_mixture_of_other_formulas": [{"formula": "Nb6C5", "space_group": "P3_112", "share_of_atoms": 0.458, "formation_energy_eV_per_atom": -0.702, "structure_is_by_analogy": true}, {"formula": "Nb3Zn3C", "space_group": "Fd-3m", "share_of_atoms": 0.292, "formation_energy_eV_per_atom": -0.413, "structure_is_from": "Alexandria"}, {"formula": "Nb5Sb4", "space_group": "I4/m", "share_of_atoms": 0.188, "formation_energy_eV_per_atom": -0.367, "structure_is_from": "the Materials Project"}, {"formula": "NbSb2", "space_group": "C2/m", "share_of_atoms": 0.062, "formation_energy_eV_per_atom": -0.319, "structure_is_from": "the Materials Project"}], "energy_above_that_mixture_meV_per_atom": 107}, "structure": {"cell": {"a": 3.256, "c": 13.242}, "sites": [["Nb", "2g", 0, 0, 0.336], ["Nb", "2h", "1/3", "2/3", 0.1617], ["Zn", "1a", 0, 0, 0], ["C", "2i", "2/3", "1/3", 0.2464], ["Sb", "1d", "1/3", "2/3", 0.5]], "relaxed_in": "r²SCAN", "before_relaxation": {"source": "a calculated one from the Open Quantum Materials Database", "space_group": "P-6m2", "cell": {"a": 3.265, "c": 13.385}, "sites": [["Nb", "2g", 0, 0, 0.3361], ["Nb", "2h", "1/3", "2/3", 0.1623], ["Zn", "1a", 0, 0, 0], ["C", "2i", "2/3", "1/3", 0.2466], ["Sb", "1d", "1/3", "2/3", 0.5]]}}, "notes_on_the_results": {"notes": ["Through its 3 C, each Nb shares edges with 3 Nb, and corners with 9 Nb (Nb–C–Nb 94 to 179°). That count leaves out Zn and Sb.", "The formation energy is relative to bcc Nb, hcp Zn, graphite and rhombohedral Sb.", "No lower state came from starting with parallel spins."]}, "run_times": {"relaxation_and_ground_state": ["The learned potential PET-MAD, first guess at the structure, which DFT may not use (8 atoms): 12 s on 4 vCPUs (AMD EPYC).", "r²SCAN single point, 5 runs (8 atoms): from 8 s (363 k-points, light settings) to 19 s (98 k-points, spin-polarised) on 4 vCPUs (Intel Xeon), summing to 65 s.", "r²SCAN relaxation (8 atoms, 432 k-points, 5 steps): 15 s on 4 vCPUs (Intel Xeon).", "r²SCAN relaxation (8 atoms, 900 k-points, 4 steps): 11 s on 16 vCPUs (AMD EPYC).", "r²SCAN single point with band energies (8 atoms, 432 k-points, bands at 150 k-points): 25 s on 4 vCPUs (Intel Xeon).", "r²SCAN single point with density of states (8 atoms, 243 k-points, 1,944-point k-mesh for the density of states): 12 s on 4 vCPUs (Intel Xeon).", "r²SCAN+SOC single point with density of states (8 atoms, 243 k-points, 1,944-point k-mesh for the density of states): 15 s on 16 vCPUs (AMD EPYC).", "Together these used 16 vCPU-minutes."]}}